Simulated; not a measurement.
{"formula": "Hf4ZnSnN2", "space_group": "P-6m2", "property": "plasma frequency and Fermi velocity", "method": {"name": "r²SCAN", "program": "The DFT code and BoltzTraP2 26.3.1", "known_error": "In our tests on 28 metals, its plasma frequencies missed the measured ones by 13% in the median and were mostly too high, most of all in the magnets Fe and FeSn, at 1.7 and 2.6 times the measured."}, "notes": ["BoltzTraP2 interpolated the bands from 5740 irreducible k-points. The sums over the Fermi surface are at 300 K, without spin–orbit coupling. The plasma frequency is Drude's, unscreened. All electrons are taken to have one mean free path λ, which isn't calculated. Correlations that make electrons heavier are left out."], "structure": {"cell": {"a": 3.241, "c": 14.109}, "sites": [["Hf", "2g", 0, 0, 0.3312], ["Hf", "2h", "1/3", "2/3", 0.1551], ["Zn", "1a", 0, 0, 0], ["Sn", "1d", "1/3", "2/3", 0.5], ["N", "2i", "2/3", "1/3", 0.2405]], "relaxed_in": "r²SCAN", "starting_structure": "a calculated one from the Open Quantum Materials Database"}, "values": {"plasma_frequency_eV": 3.74, "rms_fermi_velocity_1e5_m_per_s": 5.58, "resistivity_times_mean_free_path_1e-16_ohm_m2": 20.5, "lowest_plasma_frequency_eV": 1.82, "highest_plasma_frequency_eV": 4.39, "resistivity_times_mean_free_path_along_best_axis_1e-16_ohm_m2": 15.1, "resistivity_times_mean_free_path_along_worst_axis_1e-16_ohm_m2": 70.2}, "ground_state": {"method": "r²SCAN", "program": "dft", "energy_above_hull_meV_per_atom": 98, "magnetic_order": "none"}, "notes_on_the_results": {"notes": ["The plasma frequency is 4.39 eV in the ab plane and 1.82 along c, with a root mean square of 3.74. On their own k-mesh, these sums have 0.28 states per eV and atom at the Fermi level.", "The resistivity times λ is 15.1 × 10⁻¹⁶ Ω m² in the ab plane and 70.2 along c, with a harmonic mean of 20.5."]}, "run_times": {"this_property": ["r²SCAN single point with band energies, 2 runs (8 atoms, 432 k-points): 21 s (bands at 72 k-points) and 27 s (bands at 132 k-points) on 4 vCPUs (AMD EPYC).", "r²SCAN single point with band energies, 11 runs (8 atoms, 432 k-points): from 17 s (bands at 320 k-points) to 66 s (bands at 2,030 k-points) on 16 vCPUs (AMD EPYC), summing to 6.0 min.", "BoltzTraP2, band interpolation and Boltzmann transport, 5 runs (8 atoms, 7 bands): from 6 s (72 irreducible k-points) to 38 s (2,030 irreducible k-points) on 4 vCPUs (Intel Xeon), summing to 69 s.", "BoltzTraP2, band interpolation and Boltzmann transport (8 atoms, 7 bands, 5,740 irreducible k-points): 3.8 min on 32 vCPUs (AMD EPYC).", "Together these used 3.7 vCPU-hours."]}}